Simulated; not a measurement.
{"material": "amorphous As₂₄Sn₁₅Ge₇Te₅₄", "family": "selector and phase-change alloys", "design": {"base": "Te", "second": "Ge", "second_percent": 7, "third": "Sn", "third_percent": 15, "fourth": "As", "fourth_percent": 24}, "nominal_atomic_percent": {"As": 24.0, "Ge": 7.0, "Sn": 15.0, "Te": 54.0}, "method": "One cell of this glass, which learned potentials quenched from the melt and DFT then relaxed. One cell's values scatter about the glass's. The melts were cooled under a load, which was chosen to bring six trial glasses near their measured densities. So fast a quench leaves more disorder than a real glass has, and the composition may really crystallise or unmix. VASP then calculated the cells in r²SCAN+rVV10 at one k-point, without spin. A cell counts as relaxed if no force is over 0.15 eV/Å. A learned potential proposes how the ions follow a strain or a field, and directions in which it slides are pinned. That can leave one cell's modulus a fifth too high. The moduli are Voigt's averages, an upper bound. Neighbours are counted within 0.4 Å of the sum of their covalent radii but not across four-membered rings, and their means are over the atoms. The mean bond length averages each kind of bond's median. The formation energy is from the elements' crystals and molecules, whose runs had their own cutoff and k-meshes, with no correction. The electrons' responses are plain r²SCAN's. The spectrum is of independent electrons on a finer mesh, with the empty bands raised by HSE06's shift. Tauc's line is fitted where α is 100,000 to 400,000 per cm. The index is at 1550 nm, from that spectrum alone. The index leaves out the defects' absorption, below the Tauc gap or under 0.25 eV in r²SCAN. A nearly gapless cell's index can be a fifth from the others'.", "check_against_measurements": {"summary": "Against measurements on chalcogenide films and glasses, this method's mean error, and its root-mean-square error in a change, were: density 3% low and 4% (32 cases, and 1 with no value); Young's modulus 14% low and 20% (32 cases); index 7% high and 11% (18 cases); dielectric constant κ 4% high and 24% (8 cases, and 2 with no value); Tauc gap 22% low and 29% (27 cases). Over amorphous materials of all sorts, they were 1% high and 2% for 50 bond lengths, and 1% high and 13% for 53 coordination numbers. Between like materials the Tauc gap did no better than predicting no change. There were too few cases to judge dielectric constant κ. No formation energy or thermal conductivity was compared.", "properties": {"density": {"bar": "met", "least_change_taken_as_resolved": "10%"}, "Young's modulus": {"bar": "missed, with an error in a change of 20%, against a bar of 13% and 44% for predicting no change", "least_change_taken_as_resolved": "22%"}, "refractive index": {"bar": "missed, with an error in a change of 11%, against a bar of 3.5% and 22% for predicting no change", "least_change_taken_as_resolved": "13%"}, "mean bond length": {"bar": "missed, with an error in a change of 2.7% among films, against a bar of 2% and 22% for predicting no change", "least_change_taken_as_resolved": "4%"}, "mean coordination number": {"bar": "missed, with an error in a change of 13% (15% among films), against a bar of 10% and 69% for predicting no change", "least_change_taken_as_resolved": "17%"}}, "failed": {"Tauc gap, between like materials": "an error in a change of 29%, against a bar of 9% and 24% for predicting no change"}}, "atoms_in_the_cell": {"As": 24, "Ge": 7, "Sn": 15, "Te": 54}, "density_g_per_cm3": 5.63, "youngs_modulus_gpa": 24.622, "mean_coordination": 2.74, "mean_bond_length_angstrom": 2.767, "formation_energy_ev_per_atom": 0.008, "refractive_index": 4.96, "tauc_gap_ev": 0.425, "bulk_modulus_gpa": 18.995, "shear_modulus_gpa": 9.588, "hse06_gap_between_levels_at_gamma_ev": 0.629, "failures": ["It gave no response to a field. Its ε∞ was very uneven or far too large, as a level in the gap can make it, and is left out."], "structure_from_the_learned_potential": {"cubic_cell_side_angstrom": 14.707, "positions_angstrom": {"As": [[4.845, 2.957, 2.629], [0.966, 0.638, 9.951], [5.775, 2.039, 9.809], [0.487, 8.258, 0.239], [6.408, 7.139, 12.177], [14.683, 6.048, 4.563], [4.497, 0.303, 11.069], [3.961, 1.916, 8.108], [4.033, 1.889, 14.642], [3.152, 8.465, 12.435], [5.252, 9.052, 11.193], [5.773, 4.348, 4.651], [6.832, 2.281, 5.636], [13.392, 8.493, 1.924], [2.933, 1.707, 12.323], [3.118, 14.483, 9.018], [11.085, 12.854, 2.692], [10.089, 11.34, 4.364], [13.257, 6.116, 2.567], [12.273, 3.381, 3.559], [5.04, 0.699, 6.242], [9.207, 14.059, 1.592], [3.493, 10.6, 13.68], [8.441, 14.616, 10.926]], "Ge": [[11.068, 6.75, 3.539], [9.489, 13.047, 7.554], [3.173, 10.85, 6.52], [9.567, 5.744, 10.12], [13.515, 2.13, 0.011], [12.541, 13.14, 14.335], [6.038, 6.369, 0.793]], "Sn": [[11.074, 5.13, 6.958], [11.757, 9.866, 8.226], [5.552, 13.262, 13.514], [12.915, 4.129, 11.239], [9.138, 11.238, 13.581], [6.731, 3.923, 12.638], [0.016, 8.346, 6.358], [1.45, 14.219, 13.258], [11.798, 1.766, 8.931], [3.406, 1.965, 4.597], [2.744, 4.286, 10.927], [7.157, 10.098, 6.074], [1.907, 4.691, 3.105], [2.516, 9.756, 3.212], [9.701, 7.42, 14.22]], "Te": [[6.605, 1.296, 14.139], [5.559, 7.124, 3.287], [9.551, 8.387, 2.325], [0.766, 3.128, 9.128], [11.774, 12.3, 6.251], [13.907, 14.605, 1.326], [1.312, 10.776, 0.5], [4.223, 5.087, 14.116], [0.924, 11.367, 7.679], [5.386, 5.344, 9.524], [3.249, 14.138, 0.855], [5.232, 11.27, 7.996], [7.386, 12.227, 1.141], [7.397, 6.583, 5.943], [3.181, 12.435, 4.395], [11.75, 11.029, 0.916], [11.2, 3.121, 0.721], [0.878, 6.746, 9.858], [2.914, 12.156, 11.631], [0.923, 3.602, 0.296], [8.954, 10.453, 8.474], [2.462, 7.246, 1.692], [3.446, 4.598, 5.872], [8.125, 4.91, 0.401], [5.052, 8.05, 8.794], [11.409, 7.797, 5.91], [10.828, 13.903, 10.056], [5.5, 9.852, 2.871], [1.402, 9.357, 10.721], [8.692, 7.923, 11.163], [13.648, 4.082, 5.949], [13.862, 14.454, 8.19], [14.278, 9.981, 3.944], [11.976, 5.455, 14.005], [0.924, 13.732, 5.874], [10.164, 1.432, 6.53], [3.045, 8.351, 5.783], [8.046, 4.917, 8.082], [10.158, 14.15, 13.787], [0.643, 5.438, 12.541], [11.846, 0.909, 4.405], [7.395, 0.35, 8.571], [6.508, 8.694, 14.352], [12.491, 8.636, 13.109], [13.258, 1.443, 12.297], [9.902, 4.467, 4.116], [7.972, 12.771, 5.004], [6.941, 1.489, 3.112], [9.609, 3.44, 11.249], [13.858, 12.405, 12.213], [11.643, 10.696, 11.458], [7.386, 12.237, 11.325], [11.9, 6.668, 9.511], [0.807, 1.43, 3.999]]}}, "structure_relaxed_by_dft": {"cubic_cell_side_angstrom": 14.794, "positions_angstrom": {"As": [[4.826, 2.854, 2.643], [0.962, 0.548, 9.995], [5.731, 1.956, 9.942], [0.511, 8.333, 0.324], [6.448, 7.252, 12.292], [14.692, 6.063, 4.469], [4.472, 0.144, 11.172], [3.965, 1.824, 8.179], [4.006, 1.729, 14.641], [3.101, 8.454, 12.383], [5.222, 9.05, 11.167], [5.636, 4.328, 4.522], [6.748, 2.412, 5.731], [13.417, 8.544, 1.918], [2.873, 1.597, 12.368], [3.132, 14.452, 9.086], [11.164, 13.124, 2.737], [9.98, 11.608, 4.365], [13.183, 6.132, 2.487], [12.157, 3.369, 3.327], [5.077, 0.667, 6.288], [9.286, 14.264, 1.523], [3.461, 10.636, 13.563], [8.576, 14.713, 11.059]], "Ge": [[11.073, 6.838, 3.614], [9.485, 13.113, 7.598], [3.196, 10.861, 6.625], [9.673, 5.821, 10.283], [13.444, 2.171, 0.012], [12.664, 13.197, 14.381], [6.091, 6.433, 0.822]], "Sn": [[11.308, 5.341, 7.078], [11.784, 9.994, 8.309], [5.752, 13.184, 13.879], [13.176, 3.955, 10.882], [9.345, 11.31, 13.657], [6.857, 4.148, 12.72], [0.061, 8.247, 6.331], [1.377, 14.24, 13.241], [11.888, 1.681, 8.916], [3.36, 1.854, 4.631], [2.704, 4.312, 11.064], [7.168, 10.179, 6.167], [1.826, 4.624, 3.128], [2.581, 9.716, 3.237], [9.561, 8.057, 14.541]], "Te": [[6.574, 1.254, 14.091], [5.66, 7.186, 3.338], [9.486, 8.578, 2.638], [0.859, 3.037, 9.117], [11.767, 12.384, 6.236], [14.026, 14.706, 1.263], [1.427, 10.817, 0.539], [4.324, 4.953, 14.416], [0.881, 11.318, 7.714], [5.468, 5.23, 9.609], [3.16, 14.119, 0.788], [5.238, 11.34, 8.115], [7.664, 12.209, 1.276], [7.768, 6.613, 6.169], [3.134, 12.41, 4.452], [11.836, 11.182, 1.019], [11.137, 2.99, 0.858], [0.908, 6.635, 9.771], [2.794, 12.113, 11.49], [0.742, 3.689, 0.305], [8.962, 10.538, 8.52], [2.552, 7.229, 1.67], [3.365, 4.522, 5.864], [8.377, 5.313, 0.295], [5.032, 7.874, 8.838], [11.703, 7.976, 5.922], [10.932, 13.947, 10.076], [5.492, 9.883, 2.834], [1.52, 9.314, 10.443], [8.736, 8.009, 11.306], [13.82, 4.227, 6.088], [13.916, 14.424, 8.273], [14.456, 9.96, 3.923], [12.014, 6.584, 13.946], [0.882, 13.743, 5.916], [10.177, 1.448, 6.589], [3.177, 8.37, 5.797], [8.27, 4.844, 8.194], [10.289, 14.28, 13.843], [0.506, 5.398, 12.611], [11.787, 0.945, 4.41], [7.523, 0.463, 8.704], [6.301, 8.802, 14.465], [13.265, 8.828, 12.895], [13.451, 1.419, 12.361], [9.935, 4.556, 4.278], [7.849, 12.92, 5.137], [7.077, 1.611, 3.215], [9.791, 3.59, 11.586], [14.045, 12.333, 12.325], [11.609, 10.654, 11.479], [7.423, 12.387, 11.465], [11.978, 6.848, 9.66], [0.73, 1.384, 4.084]]}}, "run_times": ["melt and quench on a learned NEP in LAMMPS, and an anneal on PET-MAD-S 1.6, 6 runs (100 atoms): 681 to 768 s each on 4 vCPUs (Intel Xeon).", "r²SCAN+rVV10 relaxation in VASP, 6 runs (100 atoms): 484 to 1,452 s each on 16 vCPUs (AMD EPYC, Intel Xeon).", "r²SCAN response to a field in VASP, 2 runs (100 atoms): 4,177 to 4,696 s each on 16 vCPUs (AMD EPYC).", "r²SCAN+rVV10 force constants in VASP, 2 runs (100 atoms): 751 to 868 s each on 16 vCPUs (AMD EPYC, Intel Xeon).", "r²SCAN+rVV10 elastic constants in VASP, 6 runs (100 atoms): 696 to 1,954 s each on 16 vCPUs (AMD EPYC, Intel Xeon).", "HSE06 levels in VASP, 4 runs (100 atoms): 195 to 639 s each on 16 vCPUs (AMD EPYC, Intel Xeon).", "r²SCAN optical spectrum in VASP, 4 runs (100 atoms): 714 to 945 s each on 16 vCPUs (AMD EPYC).", "r²SCAN response to a field in VASP, with no result, 2 runs: 104 to 146 s each on 16 vCPUs (AMD EPYC)."]}